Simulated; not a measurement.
{"formula": "MnNiRhGe", "space_group": "I-4m2", "property": "magnetic ground state among collinear orders", "method": {"name": "r²SCAN", "program": "dft", "known_error": "On metals of V to Ni other than oxides and halides in our tests, it told rightly whether a magnet has a net moment or is an antiferromagnet in 82 of 96, made strong magnets' net moments 14% too large on average, and gave moments to 13 of 22 that have no magnetic order. Its competing phases and elements may have used any of our builds. Put on one zero, their energies agreed within 0.13 meV per atom in nine of ten, but about one magnetic run in fifty ended in another state."}, "notes": ["The moments are spins alone, and a site's is that within a sphere whose radius is about 0.4 of its atom's shortest bond.", "The polarisation is averaged over about 0.1 eV.", "Moments that are too large can reverse the polarisation's sign, as they do in iron.", "In our tests r²SCAN made most magnetic metals' net moments too large, a few by over half. A weak moment can be several times too large, and even a large one may not be real."], "caution": "Some of these results are doubtful; see the notes after them.", "structure": {"cell": {"a": 3.888, "c": 6.846}, "sites": [["Mn", "2a", 0, 0, 0], ["Ni", "2c", 0, 0.5, 0.25], ["Rh", "2d", 0, 0.5, 0.75], ["Ge", "2b", 0, 0, 0.5]], "relaxed_in": "r²SCAN", "starting_structure": "a calculated one from the Alexandria database"}, "values": {"magnetic_order": "ferromagnetic", "kind_of_order_is_decided_in_this_method": true, "net_moment_μB_per_formula_unit": 4.35, "magnetisation_T": 0.98, "site_moments_μB": {"Mn": 3.71, "Ni": 0.44, "Rh": 0.25, "Ge": -0.05}, "spin_polarisation_at_fermi_level_percent": 1, "list_of_orders": [{"order": "parallel spins", "energy_meV_per_magnetic_atom": 0}, {"order": "spins opposed in none of the Mn–Mn pairs at 3.88 Å, half at 4.40 Å and all at 6.87 Å", "energy_meV_per_magnetic_atom": 25}, {"order": "spins opposed in half of the Mn–Mn pairs at 3.88 Å, 3/4 at 4.40 Å and none at 6.87 Å", "energy_meV_per_magnetic_atom": 90}, {"order": "spins opposed in all of the Mn–Mn pairs at 3.88 Å, half at 4.40 Å and all at 6.87 Å", "energy_meV_per_magnetic_atom": 101}]}, "ground_state": {"method": "r²SCAN", "program": "dft", "energy_above_hull_meV_per_atom": 38}, "notes_on_the_results": {"notes": ["By their coarse meshes of k-points, the list's energies can be several meV off.", "This is the lowest state found from nine collinear starts. The list's distances and energies, per Mn, are from rougher runs with fewer k-points, on the structure relaxed from parallel spins. With the two compared states relaxed and with the full k-points, the best other state lies 27 meV per Mn higher. The best other state turns over less often than the simplest orders do, as with two layers up and two down, or unevenly, as with one spin in four. Against parallel spins, the lowest of the simplest lies at +107 meV per Mn with the full k-points. The list leaves out further states, from +109 up."]}}